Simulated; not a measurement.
{"formula": "Ca4Ta2O9", "space_group": "P-3c1", "property": "orbital make-up of the electronic states", "method": {"name": "r²SCAN, with Löwdin's projections of the states", "program": "our DFT code", "known_error": "In our tests on 61 crystals, our DFT code and VASP agreed within 0.05 eV on a centre and 1 point on a share nine times in ten, but another choice of orbitals often changes a share by 10 to 60% of itself, and typically moves a centre by 0.1 eV, or by 0.3 for an early metal's d and 0.7 for a metal's p."}, "notes": ["Our DFT code projects the states on free atoms' orbitals, made orthogonal by Löwdin's method, and our own script averages over energy, so counts and shares are approximate.", "A shell's centre is the mean energy of the middle 80% of its filled states, over all its element's atoms, and its marks are the means around their 10% and 90% points. Its count includes its share of the bonds, so a formally empty shell has one too.", "What a shell has below the lowest energy that is counted, as in the 2s bands of N, O and F, is left out, so its count can be short.", "Energies are from the valence-band top, and states are counted down to −12 eV. A shell may have gaps between its marks, so its centre is a mean and needn't be a level. Weight in a distant band can pull a mark far out, and the centre too.", "The shares of the highest filled and the lowest empty state are means over any states that are degenerate with them. Those within 0.3 eV can differ, since a flatter band nearby can outweigh that state.", "The rest of the states lies in shells that aren't named, such as most elements' outer s, or in no orbital, as between the atoms. Most metals' empty p shells aren't projected on, so their neighbours' counts and shares take in part of that weight.", "The empty d shell of Ca is projected on for the shares, and not for the counts.", "The d shell of Ca is wide enough to take in part of the neighbours' states, so its weight in the filled states can be too high.", "These states are calculated without spin–orbit coupling, which would split Ta 5d.", "The remaining notes are on the crystal's structure and ground state.", "In a wide-gap oxide of Ti, V, Nb, Ta, Mo or W, the gap in r²SCAN is typically 0 to 15% below the measured edge of absorption, by our tests."], "caution": "The crystal's structure or ground state is in some doubt; see the notes after the results.", "values": {"filled_shells": {"Ta 5d": {"electrons_per_atom": 2.4, "centre_eV": -3.15, "lower_mark_eV": -3.8, "upper_mark_eV": -1.9}, "O 2p": {"electrons_per_atom": 5.1, "centre_eV": -1.74, "lower_mark_eV": -3.6, "upper_mark_eV": -0.3}}, "shares_within_0.3_eV_of_the_valence_band_top_percent": {"O 2p": 94, "Ca 3d": 3, "the rest": 2}, "shares_within_0.3_eV_of_the_conduction_band_bottom_percent": {"Ta 5d": 64, "O 2p": 17, "Ca 3d": 15, "the rest": 4}, "shares_of_the_highest_filled_state_percent": {"O 2p": 96, "Ca 3d": 1, "the rest": 3}, "shares_of_the_lowest_empty_state_percent": {"Ta 5d": 50, "O 2p": 14, "Ca 3d": 14, "the rest": 22}}, "structure": {"cell": {"a": 5.624, "c": 14.736}, "sites": [["Ca", "4d", "1/3", "2/3", 0.0245], ["Ca", "4d", "1/3", "2/3", 0.3051], ["Ta", "4c", 0, 0, 0.1464], ["O", "6f", 0.2617, 0, 0.25], ["O", "12g", 0.0403, 0.3233, 0.911]], "relaxed_in": "r²SCAN", "starting_structure": "a calculated one from the Materials Project"}, "ground_state": {"method": "r²SCAN", "program": "our DFT code", "energy_above_hull_meV_per_atom": 16, "magnetic_order": "none"}, "notes_on_the_results": {"notes": ["The remaining notes are on the crystal's structure and ground state.", "The crystal lies 16 meV per atom above another structure of this formula, one from the Materials Project in space group P2_1/c."]}, "run_times": {"this_property": ["Our DFT code, r²SCAN single point with density of states, 2 runs (30 atoms, 75 k-points, 576-point k-mesh for the density of states): 29 to 33 s each on 16 vCPUs (AMD EPYC).", "Of these, the runs added for the analysis of the shells (methods run: r²SCAN) used 7.7 vCPU-minutes.", "Of these, the runs added for the analysis of the band edges (methods run: r²SCAN) used 8.8 vCPU-minutes.", "A calculation may also rest on runs that weren't added for it."]}}